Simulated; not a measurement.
{"formula": "CeYbSi2O7", "space_group": "C2", "property": "magnetic ground state among collinear orders", "method": {"name": "r²SCAN+U (U = 1 eV on Ce)", "program": "dft", "known_error": "On oxides and halides of Ce and uranium we have tested it on only two measured magnets, which are too few to give its error."}, "notes": ["The moments are spins alone, and a site's is that within a sphere whose radius is about 0.4 of its atom's shortest bond.", "r²SCAN binds trivalent Yb too weakly, by about 0.6 eV for each Yb atom beyond its usual error, and divalent YbCl₂ by 0.4, in our tests against measurement. It also puts Yb's filled 4f levels too high, which narrows the gap of a compound of divalent Yb or closes it.", "The electrons with a U may settle in several states, and this is the lowest that a search found in this cell. The moment on Ce is the spin alone, without the orbital moment, which opposes the spin and is usually larger."], "caution": "Some of these results are doubtful; see the notes after them.", "values": {"magnetic_order": "antiferromagnetic", "kind_of_order_is_decided_in_this_method": true, "net_moment_μB_per_formula_unit": 0.0, "site_moments_μB": {"Ce": [0.74, -0.74], "Yb": [0.76, -0.76]}, "list_of_orders": [{"order": "the ground state's order (spins opposed in all of the Ce–Yb pairs at 3.56 Å, half at 3.63 Å and none of the Ce–Ce pairs at 4.74 Å)", "energy_meV_per_magnetic_atom": -60}, {"order": "spins opposed in all of the Ce–Yb pairs at 3.56 Å, half at 3.63 Å and all of the Ce–Ce pairs at 4.74 Å", "energy_meV_per_magnetic_atom": -60}, {"order": "spins opposed in all of the Ce–Yb pairs at 3.56 Å, none at 3.63 Å and none of the Ce–Ce pairs at 4.74 Å", "energy_meV_per_magnetic_atom": -60}, {"order": "Ce opposed to Yb (spins opposed in all of the Ce–Yb pairs at 3.56 Å, all at 3.63 Å and none of the Ce–Ce pairs at 4.74 Å)", "energy_meV_per_magnetic_atom": 0}]}, "structure": {"cell": {"a": 6.998, "b": 9.099, "c": 4.729, "beta": 101.33}, "sites": [["Ce", "2a", 0, 0, 0], ["Yb", "2a", 0, 0.3909, 0], ["Si", "4c", 0.2148, 0.7026, 0.4156], ["O", "2b", 0, 0.7292, 0.5], ["O", "4c", 0.1262, 0.1987, 0.2845], ["O", "4c", 0.2487, 0.8455, 0.2225], ["O", "4c", 0.22, 0.552, 0.2313]], "relaxed_in": "r²SCAN+U (U = 1 eV on Ce)", "starting_structure": "a calculated one from the Alexandria database"}, "ground_state": {"method": "r²SCAN+U", "program": "dft", "energy_above_hull_meV_per_atom": 2}, "notes_on_the_results": {"notes": ["By their coarse meshes of k-points, the list's energies can be several meV off.", "The crystal's relaxation moved far from the starting structure.", "Spins are opposed in all of the Ce–Yb pairs at 3.56 Å and in half at 3.64 Å. The spins form (110) layers 2.1 to 3.3 Å apart, two up and two down.", "This is the lowest state found from 14 collinear starts. The list's distances and energies, per Ce or Yb atom, are from rougher runs with fewer k-points, on the structure relaxed from parallel spins. With the two compared states relaxed and with the full k-points, this state lies 8.1 meV per Ce or Yb atom below the state that parallel spins led to. Some spins of a parallel start turned over by themselves, so there is no relaxed parallel state to compare with. The list leaves out further states, from −53 up.", "The ground state's Fermi level lies less than 0.1 eV above a gap of about 0.9 eV, with 2 electrons between them for every 22 atoms, and less than 0.1 eV below a gap of about 1.7 eV, with 2 holes between them for every 22 atoms.", "Its bands and formation energy have no values with spin–orbit coupling, since the further runs for that didn't find the crystal's magnetic state again.", "The sizes of their spin moments in μB with the coupling, and in brackets without it, are: Ce 0.74 (0.75), Yb 0.67 (0.76).", "The crystal comes out as a metal with its U, which suits insulators: a U favours moments, and an order of charges or orbitals that would open a gap can be missed."]}}